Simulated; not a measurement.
{"material": "amorphous Fe₆₉Ni₂₁Zr₁₀", "nominal_atomic_percent": {"Fe": 69.0, "Ni": 21.0, "Zr": 10.0}, "how_its_cells_were_made": "The learned potential PET-OMat-S 1.0 cooled 4 melts of about 100 atoms (starting temperature 1700 to 1900 K) at 13 to 45 K/ps, with its pressure corrected to DFT's, to 45% of their starting temperature, and then to 300 K in a few ps. VASP, in r²SCAN at one k-point, with collinear spin from a ferromagnetic start, then relaxed each glass's atoms and volume at 0 K. So fast a quench leaves more disorder than a real glass has, and the composition may really crystallise or unmix.", "cell": "Number 2 of 3. One cell's values scatter about the glass's.", "atoms_in_the_cell": {"Fe": 69, "Ni": 21, "Zr": 10}, "structure": {"method": "A learned potential's quench, relaxed in r²SCAN by VASP.", "cubic_cell_side_angstrom": 10.847, "positions_angstrom": {"Fe": [[4.54, 5.78, 1.23], [0.8, 10.22, 5.65], [7.47, 7.13, 1.45], [0.01, 8.14, 0.36], [3.36, 7.15, 2.82], [7.23, 9.37, 2.63], [5.09, 2.52, 8.78], [3.51, 0.43, 7.91], [9.45, 5.95, 0.07], [6.59, 3.25, 6.71], [1.53, 3.6, 3.36], [8.47, 2.3, 1.44], [10.63, 1.36, 6.21], [4.7, 7.14, 10.13], [9.26, 10.31, 4.38], [5.83, 6.38, 3.3], [2.7, 7.86, 0.46], [6.69, 0.29, 1.12], [7.53, 0.87, 3.37], [2.87, 1.15, 2.28], [9.54, 9.98, 6.88], [4.01, 6.44, 5.07], [0.94, 0.14, 8.04], [7.9, 5.04, 2.8], [3.99, 10.16, 0.38], [8.54, 9.12, 0.41], [1.57, 5.95, 4.29], [2.35, 9.21, 7.18], [9.67, 8.83, 2.47], [6.41, 9.0, 10.36], [4.39, 8.26, 6.6], [1.88, 9.48, 9.64], [5.7, 0.33, 9.6], [2.8, 7.3, 8.66], [3.1, 3.48, 1.25], [2.06, 1.99, 6.69], [5.19, 8.35, 1.56], [5.12, 0.1, 2.92], [0.82, 10.41, 3.28], [8.01, 5.51, 5.2], [7.22, 4.14, 8.95], [4.33, 2.61, 6.51], [7.9, 5.96, 7.59], [5.85, 1.65, 4.86], [8.66, 7.74, 9.3], [3.71, 2.56, 4.13], [0.73, 2.18, 1.54], [1.15, 8.1, 2.53], [10.17, 9.9, 9.61], [1.31, 4.97, 7.78], [7.65, 3.23, 4.39], [0.95, 6.41, 9.88], [10.71, 1.2, 10.44], [0.43, 2.7, 8.41], [9.2, 3.12, 9.97], [6.74, 2.39, 10.62], [7.41, 1.78, 8.37], [3.63, 4.81, 3.29], [6.91, 6.31, 9.98], [8.14, 1.12, 5.96], [2.1, 6.79, 6.43], [4.39, 9.23, 8.87], [7.58, 9.99, 8.32], [8.29, 0.56, 10.3], [9.56, 0.19, 1.71], [2.98, 5.23, 10.11], [2.41, 8.46, 4.71], [5.56, 4.4, 4.9], [10.14, 4.86, 4.05]], "Ni": [[5.11, 4.19, 10.43], [8.46, 7.89, 6.49], [7.52, 4.51, 0.57], [4.64, 1.64, 0.59], [10.39, 5.82, 6.28], [6.38, 7.86, 8.06], [2.96, 3.49, 8.45], [3.13, 9.56, 2.54], [4.89, 8.58, 4.07], [1.27, 10.3, 0.94], [6.25, 6.96, 5.74], [1.51, 1.52, 4.41], [5.75, 0.66, 7.1], [9.85, 6.53, 2.42], [7.98, 7.57, 3.96], [9.92, 5.18, 8.77], [9.52, 1.06, 8.28], [9.95, 4.11, 1.64], [0.79, 3.87, 10.4], [0.69, 3.67, 5.63], [2.99, 4.4, 5.82]], "Zr": [[0.07, 7.86, 7.96], [9.94, 2.11, 3.76], [10.49, 7.89, 4.8], [5.79, 3.12, 2.34], [6.75, 9.67, 5.47], [2.48, 1.53, 10.12], [1.35, 5.6, 1.56], [9.2, 3.54, 6.82], [4.88, 5.4, 7.71], [3.6, 0.02, 5.17]]}}, "density": {"method": "The volume that VASP's r²SCAN gave after the learned potential's quench.", "known_error": "Against 31 measured amorphous metals it was 3% high on average, and its root-mean-square error in a change was 9%.", "g_per_cm3": 7.8}}